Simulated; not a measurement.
{"formula": "MgMn2O4", "space_group": "I4_1/amd", "property": "altermagnetism and spin splitting", "method": {"name": "r²SCAN+U (U = 1.7 eV on Mn)", "program": "dft", "known_error": "Its classing of a given order agreed with a second analysis for all 137 antiferromagnets in our tests, and r²SCAN overstated the largest splitting by 40% in the one metal that we set against photoemission (Yang et al., arXiv:2405.12575)."}, "notes": ["These values belong to the calculated collinear order, which may well not be the real one, and another order would have others.", "A mean splitting is over a k-mesh with points where symmetry allows no splitting, which in our tests made it typically 5% too low, and can hide most of a small one.", "The search can miss an order that alternates from cell to cell, which would be no altermagnet. In our tests on 166 altermagnets that such a search had put below all other sorts of order, a missed one cut that lead by over 25% in a quarter of them, and lay below the altermagnet in two.", "The remaining notes are on the crystal's structure and ground state.", "In our tests on oxides, the gap in r²SCAN with a U missed measured ones by 0.5 eV on average, and was about as often too wide as too narrow.", "r²SCAN+U can choose the wrong magnetic order, or give one to a crystal that really has none."], "caution": "The crystal's structure or ground state is in some doubt; see the notes after the results.", "structure": {"origin_choice": 2, "cell": {"a": 5.727, "c": 9.333}, "sites": [["Mg", "4a", 0, 0.75, 0.125], ["Mn", "8d", 0, 0, 0.5], ["O", "16h", 0, 0.0242, 0.2538]], "relaxed_in": "r²SCAN+U (U = 1.7 eV on Mn)", "starting_structure": "a measured one from the Crystallography Open Database"}, "values": {"is_altermagnet": true, "largest_spin_moment_within_a_sphere_μB": 3.33, "wave_type": "d", "mean_splitting_in_the_top_1_eV_of_filled_states_eV": 0.078, "mean_splitting_in_the_bottom_1_eV_of_empty_states_eV": 0.008, "largest_splitting_in_those_filled_states_eV": 0.306, "is_clearly_below_other_sorts_of_order": null}, "ground_state": {"method": "r²SCAN+U", "program": "dft", "energy_above_hull_meV_per_atom": 0, "magnetic_order": "antiferromagnetic"}, "notes_on_the_results": {"notes": ["In the calculated order, spins are opposed in all of the Mn–Mn pairs at 2.86 Å and in half at 3.09 Å. The real crystal's pattern can be another.", "It is an altermagnet, of d-wave type. No translation or inversion takes one spin's atoms to the other's, but a twofold rotation does. So the two spins' bands are split, with a sign that changes across two surfaces through Γ. Of the orders that were searched, the best that isn't an altermagnet lies 1.9 meV per Mn higher. That compares the best order of each sort on the structure and k-points of the search's rougher runs, and so leaves out what each gains by relaxing.", "The splittings leave out spin–orbit coupling, and are between each band and the same band of the other spin at its k-point. The largest splitting found in the top 1 eV of the filled states is 0.31 eV, between −0.34 and −0.03 eV from the valence top, at a point near k = (0.36, 0.14, 0.5). Bands are paired in order of energy, which understates a splitting where they cross. Here k is in the reciprocal axes of the conventional cell.", "The remaining notes are on the crystal's structure and ground state.", "In its magnetic order, a distortion strains the crystal by up to 0.4%, which is averaged out in the structure that is given."]}}